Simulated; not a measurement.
{"property": "XPS core-level shifts at a defect", "host": "monoclinic HfO₂", "formula": "HfO2", "space_group": "P2_1/c", "defect": "Zr on a site of Hf next to a vacancy of O", "symbol": "Zr_Hf–v_O(0)", "charge": 0, "series": ["Core-level shifts of Zr in monoclinic HfO₂", "Core-level shifts of the host's atoms around a guest on a site of Hf next to a vacancy of O in monoclinic HfO₂"], "method": "Every value is calculated by DFT, and not measured, in the plane-wave PAW program VASP 6.6.1. The cell has 144 sites, on a lattice from r²SCAN in our DFT code, with one mean-value k-point, a cutoff of 410 eV and the PAW files Hf_sv_GW, O and Zr_sv. The start is the lowest state of this charge in an earlier search of many sites, shapes and spins, in r²SCAN and HSE06. Its relaxation is in the meta-GGA r²SCAN, as a closed shell. That state's bonds, charges and core levels are used to choose at most three atoms, within 5.5 Å of the defect. On that structure, r²SCAN, the screened hybrid HSE06 and the GGA PBEsol give each one's binding energy as the difference of two total energies (ΔSCF), without and with a whole core hole. Its electron leaves the cell, the valence electrons relax, and the atoms and the other core electrons are held. The hole has no spin, and there is no spin–orbit coupling. Such an energy holds a constant of the PAW file, so only its shift is given, from a reference in the same supercell. Our own code aligns each cell with the perfect one by its far atoms' core levels, and takes out the potential of a charged defect's images, as Kumagai and Oba's point charges (Phys. Rev. B 89, 195205) in the crystal's calculated static permittivity. Bader charges are from critic2, with the smooth valence density summed in the whole density's basins, so they can differ from all-electron ones. The warm-ups start from neutral atoms' density, which in a charged cell draws a harmless warning from VASP's mixer (BRMIX).", "definitions": "A positive shift is to a higher binding energy. It's that between two peaks of one sample, with one Fermi level, in the limit of few defects. A defect that moves the Fermi level also moves all the peaks together, which isn't counted. A charged defect's own potential is counted, with no screening by free carriers or by a nearby defect of the other sign. The initial-state part is from the Kohn–Sham core level in the ground state, and the screening part is the rest, which is negative where the electrons screen the hole better than at the reference. The final state is the one that an SCF with a closed shell reached, and there are no satellites, widths or intensities. Few atoms lie beside a dilute defect, so a shift doesn't show that its peak could be seen. A small v is a vacancy.", "lab_check": "This method missed its lab check, whose mark was a mean miss of 25%. On 36 shifts of a host's atom with one or two known bonds changed, r²SCAN's mean miss was 0.63 eV, or 56% of the measured shifts' mean size (59% in HSE06 and 52% in PBEsol). Of the 34 that were measured at 0.3 eV or more, it gave 33 the right sign and 1 almost no shift, but it gave the smaller shift of Si–H in silicon the wrong sign. All are lines of O, C, Si, Ge or As, so no metal's line was checked, and none was measured at a lone defect in a bulk crystal. They are of the same bond at a surface, at an interface or in a film, where its strain, screening and charge differ. Our shift was too large in 13 of the 14 where our defect was charged (mostly O–H), and too small in 15 of the 22 where it was neutral. On 6 shifts between two forms of a guest, mostly in heavily doped or implanted samples, r²SCAN's mean miss was 2.55 eV (89%), with every sign right. Most of that miss is from two shifts in SiO₂ between forms of opposite charge, which it made about 2.5 times too large.", "known_error": "In our tests in r²SCAN, a cell about twice as large moved 35 shifts at 16 charged defects by a mean 0.02 eV (1.5% of their mean size) and at most 0.08, and 12 shifts at 6 neutral ones by a mean 0.04 eV (6%) and at most 0.15, at a deep defect in silicon. A cutoff of 600 eV with harder PAW files for the light elements moved 20 shifts by a mean 0.01 eV (0.7%). Like atoms' core levels in the perfect cells differ by up to 0.04 eV, and mostly by under 0.01, so a shift of under 0.1 eV means little. Searching 61 defects again, with three times the random moves, found a lower state at 7 of their 183 stable charges (4%).", "notes": ["Any electrons in the empty site are counted in its neighbours' Bader charges, and can be shared out unevenly among like atoms, so only their sum is reliable.", "In our tests on a few gas molecules, this PAW file for Hf, with its frozen core, made Hf 4f shifts from the HfO₂ molecule's line about 0.3 eV (19%) larger than all-electron ΔSCF's in PySCF."], "lines": [{"line": "Zr 3d", "atom": "Zr1", "which": "the defect's own Zr", "neighbours_in_r²SCAN": "6 O at 2.05 to 2.25 Å", "Bader_charge_in_r²SCAN_e": 2.04, "against": "the line of Zr_Hf(0) in the same crystal", "shift_eV": {"r²SCAN": -0.99, "HSE06": -1.1, "PBEsol": -0.88}, "agreement_between_methods": "The three methods agree on the sign. They span 0.22 eV, or 22% of their mean size.", "parts_in_r²SCAN_eV": {"initial_state": -0.46, "screening": -0.53}, "alignment_and_images_included_in_r²SCAN_eV": -0.05, "reference_sites_in_r²SCAN": [{"neighbours": "7 O at 2.05 to 2.26 Å", "Bader_charge_e": 2.66}]}, {"line": "O 1s", "atom": "O7", "which": "the O whose bonds the defect changes most, or one of several such, which is on or near a site of its own, 2.2 Å from the nearest part of the defect", "neighbours_in_r²SCAN": "3 Hf at 2.16 to 2.21 Å and 1 Zr at 2.22 Å", "Bader_charge_in_r²SCAN_e": -1.37, "against": "the line of O on the same kind of site in the perfect crystal", "shift_eV": {"r²SCAN": 0.03, "HSE06": 0.03, "PBEsol": 0.04}, "shift_from_the_mean_line_of_all_its_sites_eV": {"r²SCAN": 0.27, "HSE06": 0.29, "PBEsol": 0.28}, "agreement_between_methods": "The three methods agree that it's within 0.1 eV of zero. They span 0.01 eV.", "parts_in_r²SCAN_eV": {"initial_state": 0.14, "screening": -0.11}, "alignment_and_images_included_in_r²SCAN_eV": -0.03, "reference_sites_in_r²SCAN": [{"is_this_atom's": true, "share": 0.5, "neighbours": "4 Hf at 2.14 to 2.25 Å", "Bader_charge_e": -1.35, "shift_from_the_mean_eV": 0.24}, {"share": 0.5, "neighbours": "3 Hf at 2.04 to 2.14 Å", "Bader_charge_e": -1.29, "shift_from_the_mean_eV": -0.24}]}, {"line": "Hf 4f", "atom": "Hf4", "which": "the Hf whose bonds the defect changes most, or one of several such, which is on or near a site of its own, 2.1 Å from the nearest part of the defect", "neighbours_in_r²SCAN": "6 O at 2.05 to 2.21 Å", "Bader_charge_in_r²SCAN_e": 2.38, "against": "the line of Hf in the perfect crystal", "shift_eV": {"r²SCAN": -0.52, "HSE06": -0.53, "PBEsol": -0.43}, "agreement_between_methods": "The three methods agree on the sign. They span 0.10 eV, or 20% of their mean size.", "parts_in_r²SCAN_eV": {"initial_state": -0.11, "screening": -0.41}, "alignment_and_images_included_in_r²SCAN_eV": -0.03, "reference_sites_in_r²SCAN": [{"neighbours": "7 O at 2.04 to 2.25 Å", "Bader_charge_e": 2.65}]}], "structure_in_r²SCAN": {"shape": "One Zr lies on a 7-fold site of Hf, with 6 O at 2.05 to 2.25 Å. A 4-fold site of O is empty, 2.15 Å from the Zr. The empty site of O is of kind 1 of 2, which has 4 Hf at 2.14 to 2.25 Å in the perfect crystal.", "largest_force_eV_per_Å": 0.03, "triplet_above_the_closed_shell_at_this_structure_and_k_point_eV": 1.45, "nearest_and_most_shifted_atoms": {"columns": "atom, x, y and z (Å from the defect's middle), Bader charge (e), and initial-state shift (eV; Hf 4f, O 1s and Zr 3d) from its own site in the perfect crystal, or for one of the defect's own atoms from its reference", "rows": ["Zr1 0.779 -0.551 -0.495 +2.04 -0.46", "O2 1.979 0.950 -1.209 -1.29 +0.01", "O3 2.523 -1.672 -0.179 -1.30 -0.05", "Hf4 -1.415 2.028 -0.919 +2.38 -0.11", "O5 1.526 0.091 1.416 -1.31 +0.08", "O6 0.128 -2.057 -1.911 -1.36 -0.03", "O7 -0.364 0.478 -2.092 -1.37 +0.14", "Hf8 0.370 1.590 2.116 +2.43 -0.31", "Hf9 -1.865 -1.012 1.701 +2.49 -0.11", "O10 -0.304 -2.108 0.723 -1.36 +0.03", "O11 -0.316 3.006 0.706 -1.38 +0.19", "O12 -1.202 0.481 3.048 -1.37 +0.09", "O13 -3.133 0.935 -1.192 -1.30 +0.00", "O14 -2.601 -1.651 -0.200 -1.30 +0.02", "O15 -3.558 0.104 1.403 -1.30 +0.02", "Hf16 3.249 -1.005 1.687 +2.65 -0.02", "O17 -3.036 -2.512 2.415 -1.29 +0.05"]}, "references": {"Zr_Hf(0)": "One Zr lies on a 7-fold site of Hf, with 7 O at 2.05 to 2.26 Å."}, "primitive_cell_Å": ["5.1136 0.0000 -0.0068", "0.0000 5.1816 0.0000", "-0.8647 0.0000 5.2237"], "supercell_matrix": [[-1, 2, -1], [1, 2, 1], [2, -1, -1]], "nearest_image_Å": 12.4}, "run_times": ["r²SCAN relaxation in VASP, with core levels and a triplet's single point, 2 runs (143 to 144 atoms): 491 to 877 s each on 16 vCPUs (AMD EPYC, Intel Xeon).", "r²SCAN relaxation of the perfect cell in VASP, with core levels and Bader charges (144 atoms): 341 s on 16 vCPUs (AMD EPYC).", "r²SCAN single point in VASP, and its Bader charges in critic2, 3 runs (143 to 144 atoms): 203 to 352 s each on 16 vCPUs (AMD EPYC, Intel Xeon).", "r²SCAN single points without a core hole and with each, in VASP, from a semilocal warm-up, 4 runs (143 to 144 atoms): 433 to 1,067 s each on 16 vCPUs (AMD EPYC, Intel Xeon).", "HSE06 single point without a core hole, in VASP, from a semilocal warm-up, 3 runs (143 to 144 atoms): 1,096 to 2,156 s each on 16 vCPUs (AMD EPYC, Intel Xeon).", "HSE06 single point with a core hole, in VASP, from a semilocal warm-up, 7 runs (143 to 144 atoms): 1,254 to 2,243 s each on 16 vCPUs (AMD EPYC, Intel Xeon).", "PBEsol single points without a core hole and with each, in VASP, from a semilocal warm-up, 4 runs (143 to 144 atoms): 370 to 693 s each on 16 vCPUs (AMD EPYC).", "PBEsol single point without a core hole, in VASP, from a semilocal warm-up (144 atoms): 222 s on 16 vCPUs (AMD EPYC)."]}